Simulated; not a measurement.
{"formula": "LaNiIrAs2", "space_group": "P4/nmm", "property": "plasma frequency and Fermi velocity", "method": {"name": "r²SCAN", "program": "The DFT code and BoltzTraP2 26.3.1", "known_error": "In our tests on 28 metals, its plasma frequencies missed the measured ones by 13% in the median and were mostly too high, most of all in the magnets Fe and FeSn, at 1.7 and 2.6 times the measured."}, "notes": ["BoltzTraP2 interpolated the bands from 288 irreducible k-points. The sums over the Fermi surface are at 300 K, without spin–orbit coupling. The plasma frequency is Drude's, unscreened. All electrons are taken to have one mean free path λ, which isn't calculated. Correlations that make electrons heavier are left out."], "structure": {"origin_choice": 2, "cell": {"a": 4.338, "c": 9.642}, "sites": [["La", "2c", 0.25, 0.25, 0.2442], ["Ni", "2a", 0.75, 0.25, 0], ["Ir", "2c", 0.25, 0.25, 0.6188], ["As", "2b", 0.75, 0.25, 0.5], ["As", "2c", 0.25, 0.25, 0.8788]], "relaxed_in": "r²SCAN", "starting_structure": "a calculated one, made by putting other elements into a structure from the Materials Project or the Crystallography Open Database and relaxing it with the learned potential PET-OMat"}, "values": {"plasma_frequency_eV": 4.01, "rms_fermi_velocity_1e5_m_per_s": 4.9, "resistivity_times_mean_free_path_1e-16_ohm_m2": 15.8, "lowest_plasma_frequency_eV": 2.24, "highest_plasma_frequency_eV": 4.66, "resistivity_times_mean_free_path_along_best_axis_1e-16_ohm_m2": 12.1, "resistivity_times_mean_free_path_along_worst_axis_1e-16_ohm_m2": 41.5}, "ground_state": {"method": "r²SCAN", "program": "dft", "energy_above_hull_meV_per_atom": 8, "magnetic_order": "none"}, "notes_on_the_results": {"notes": ["The plasma frequency is 4.66 eV in the ab plane and 2.24 along c, with a root mean square of 4.01. On their own k-mesh, these sums have 0.47 states per eV and atom at the Fermi level.", "The resistivity times λ is 12.1 × 10⁻¹⁶ Ω m² in the ab plane and 41.5 along c, with a harmonic mean of 15.8."]}, "run_times": {"this_property": ["r²SCAN single point with band energies (10 atoms, 256 k-points, bands at 50 k-points): 18 s on 4 vCPUs (AMD EPYC).", "r²SCAN single point with band energies, 4 runs (10 atoms, 256 k-points): from 11 s (bands at 126 k-points) to 23 s (bands at 320 k-points) on 16 vCPUs, summing to 68 s.", "BoltzTraP2, band interpolation and Boltzmann transport, 3 runs (10 atoms, 6 bands): from 3 s (50 irreducible k-points) to 4 s (288 irreducible k-points) on 4 vCPUs (AMD EPYC), summing to 10 s.", "Together these used 20 vCPU-minutes."]}}